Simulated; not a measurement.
{"material": "monolayer antimonene on Al(110)", "family": "contacts to monolayer semiconductors", "design": {"channel": "antimonene", "contact": "Al", "face": "(110)"}, "system": "monolayer antimonene on Al(110)", "channel": "antimonene", "contact": "Al", "contact_structure": "fcc", "contact_face": "(110)", "method": "One unstrained sheet on a slab of the contact, relaxed in r²SCAN+rVV10 by our DFT code, with 0.1 eV of Gaussian smearing, from a structure that the learned potential PET-MAD had chosen and relaxed. The Fermi level and the electrostatic potential are from r²SCAN+rVV10 single points in our DFT code. The work of separation is from r²SCAN+rVV10 single points on the whole and its two parts, in our DFT code. The free sheet's HSE06 band edges, from our DFT code, with corrections for spin–orbit coupling and the k-mesh from r²SCAN+rVV10 in VASP 6.6.1 (our patched build), are placed by the electrostatic potential at the sheet's innermost atoms. The values are the cells' weighted mean. The sheet can shift the work function even of this contact's underside, so that is taken from a single point on each bare slab, with the contact's atoms left in place, in r²SCAN+rVV10 in our DFT code. The change in the vacuum level is counted from that bare underside too, so it includes any change that the sheet makes by moving the contact's top atoms.", "check_against_measurements": {"summary": "Against published spectra of 18 monolayers on clean conductors (such as those of Bruix et al.), hole barriers were 0.20 eV off (root mean square, and 0.64 at worst), and the change from one channel to another 0.13 eV off, while three monolayer transistors' electron barriers (Xing et al. and Liu et al.) were 0.16 to 0.63 eV under the calculated ones. The change from one contact to another is much less sure: in those spectra it was 0.23 eV off, no better than predicting no change (0.20), and in devices, mostly of thicker flakes that were calculated as one sheet, it was 0.34 eV off against 0.42, a gain that rests on one laboratory's series, with only 5 of 14 large calculated changes measured at half their size or more. One more measured contact gave no result, as its relaxation didn't settle. A later comparison, with one spectrum each of MoSSe, WSSe, PtTe₂, phosphorene, arsenene and PbI₂ (such as that of Sakano et al.), was worse: their hole barriers were 0.38 eV off (0.73 for phosphorene), and a change of channel 0.41 eV, against 0.73 for predicting none. Beyond those, only the dichalcogenides of Mo and W, PtSe₂, InSe and GaSe were compared. The other properties, the metallic compounds and most of the other contacts weren't.", "properties": {"electron barrier": {"bar": "missed, with an error of 0.23 eV in a change of contact in spectra, against 0.20 for predicting no change, though it met the bar in devices and, over all the spectra, for a change of channel", "least_change_taken_as_resolved": "0.45 eV"}, "hole barrier": {"bar": "missed, with an error of 0.23 eV in a change of contact in spectra, against 0.20 for predicting no change, though it met the bar in devices and, over all the spectra, for a change of channel", "least_change_taken_as_resolved": "0.45 eV"}}, "failed": {"a barrier's change between two contacts, against spectra": "an error in a change of 0.23 eV, against a bar of 0.40 and 0.20 for predicting no change, though it beat that against devices"}}, "limits": "This is an ideal, clean and static contact to an undoped sheet, unlike a metal that is evaporated straight onto one. The free sheet's edges are moved rigidly, which leaves out the contact's screening of the gap and the mixing of their states. Barriers read from transistors can be far lower. Only pure Fe, Co and Ni have spin, and no charge density wave is looked for, though a contact's free top layer can relax into one. A thin slab's work function and the change in its vacuum level swing with its thickness, and the sheet can settle differently on each slab. Here the two slabs' changes are 0.07 eV apart (1.7% of the work function).", "caution": "Some of these results are doubtful; see the notes after them.", "definitions": "The electron barrier is the sheet's conduction edge less the Fermi level, and the hole barrier the Fermi level less its valence edge. The spacing is between the two facing planes of atoms. The work of separation parts the two without letting either relax.", "free_sheet": {"structure": "buckled honeycomb", "lattice_A": [4.071, 4.071], "ionisation_energy_eV": 4.9, "electron_affinity_eV": 3.431}, "values": {"electron_barrier_eV": 0.724, "hole_barrier_eV": 0.745, "work_function_of_slab_underside_eV": 4.01, "vacuum_level_change_on_adding_sheet_eV": 0.204, "rigid_work_of_separation_J_per_m2": 0.741, "spacing_between_outer_planes_A": 2.502}, "cells": [{"contact_thickness": "6 planes", "contact_strains": [0.0205, -0.0001], "area_A2": 57.4, "weight": 0.5, "values": {"electron_barrier_eV": 0.696, "hole_barrier_eV": 0.773, "work_function_of_slab_underside_eV": 3.94, "vacuum_level_change_on_adding_sheet_eV": 0.237, "rigid_work_of_separation_J_per_m2": 0.756, "spacing_between_outer_planes_A": 2.521}, "largest_force_eV_per_A": 0.035, "structure_from_learned_potential": {"cell_A": [[4.071, 0.0, 0.0], [0.0, 14.101, 0.0], [0.0, 0.0, 25.102]], "symbols": ["Sb", "Sb", "Sb", "Sb", "Sb", "Sb", "Sb", "Sb", "Al", "Al", "Al", "Al", "Al", "Al", "Al", "Al", "Al", "Al", "Al", "Al", "Al", "Al", "Al", "Al", "Al", "Al", "Al", "Al", "Al", "Al", "Al", "Al", "Al", "Al", "Al", "Al", "Al", "Al"], "positions_A": [[-0.005, 1.484, 16.301], [2.028, 2.847, 17.81], [2.035, 5.228, 16.17], [4.072, 6.14, 18.102], [-0.01, 8.608, 16.68], [2.022, 10.061, 18.09], [2.036, 12.128, 16.071], [4.072, 13.137, 17.965], [0.001, -0.021, 13.809], [-0.001, 2.885, 13.809], [-0.0, 5.626, 13.878], [-0.001, 8.45, 13.895], [0.003, 11.286, 13.9], [2.034, 12.677, 12.542], [2.035, 1.416, 12.619], [2.033, 4.25, 12.543], [2.034, 7.064, 12.614], [2.035, 9.861, 12.639], [0.0, 11.281, 11.076], [0.0, 0.0, 11.076], [0.0, 2.82, 11.076], [0.0, 5.64, 11.076], [0.0, 8.461, 11.076], [2.035, 9.871, 9.774], [2.035, 12.691, 9.774], [2.035, 1.41, 9.774], [2.035, 4.23, 9.774], [2.035, 7.05, 9.774], [0.0, 8.461, 8.265], [0.0, 11.281, 8.265], [0.0, 0.0, 8.265], [0.0, 2.82, 8.265], [0.0, 5.64, 8.265], [2.035, 7.05, 7.0], [2.035, 9.871, 7.0], [2.035, 12.691, 7.0], [2.035, 1.41, 7.0], [2.035, 4.23, 7.0]]}, "structure_after_dft": {"cell_A": [[4.071, 0.0, 0.0], [0.0, 14.101, 0.0], [0.0, 0.0, 25.102]], "symbols": ["Sb", "Sb", "Sb", "Sb", "Sb", "Sb", "Sb", "Sb", "Al", "Al", "Al", "Al", "Al", "Al", "Al", "Al", "Al", "Al", "Al", "Al", "Al", "Al", "Al", "Al", "Al", "Al", "Al", "Al", "Al", "Al", "Al", "Al", "Al", "Al", "Al", "Al", "Al", "Al"], "positions_A": [[-0.005, 1.515, 16.369], [2.03, 2.748, 17.962], [2.028, 5.131, 16.329], [4.064, 6.144, 18.126], [-0.008, 8.591, 16.676], [2.026, 9.969, 18.13], [2.031, 12.079, 16.189], [4.066, 13.158, 17.986], [-0.001, 0.014, 13.82], [-0.0, 2.844, 13.849], [0.0, 5.628, 13.863], [0.0, 8.46, 13.892], [0.0, 11.288, 13.926], [2.035, 12.694, 12.517], [2.035, 1.418, 12.593], [2.035, 4.221, 12.522], [2.036, 7.07, 12.568], [2.036, 9.862, 12.601], [0.0, 11.281, 11.06], [0.0, 0.0, 11.06], [0.0, 2.82, 11.06], [0.0, 5.64, 11.06], [0.0, 8.461, 11.06], [2.035, 9.871, 9.728], [2.035, 12.691, 9.728], [2.035, 1.41, 9.728], [2.035, 4.23, 9.728], [2.035, 7.05, 9.728], [0.0, 8.461, 8.261], [0.0, 11.281, 8.261], [0.0, 0.0, 8.261], [0.0, 2.82, 8.261], [0.0, 5.64, 8.261], [2.035, 7.05, 6.967], [2.035, 9.871, 6.967], [2.035, 12.691, 6.967], [2.035, 1.41, 6.967], [2.035, 4.23, 6.967]]}}, {"contact_thickness": "7 planes", "contact_strains": [0.0205, -0.0001], "area_A2": 57.4, "weight": 0.5, "values": {"electron_barrier_eV": 0.752, "hole_barrier_eV": 0.717, "work_function_of_slab_underside_eV": 4.08, "vacuum_level_change_on_adding_sheet_eV": 0.17, "rigid_work_of_separation_J_per_m2": 0.725, "spacing_between_outer_planes_A": 2.482}, "largest_force_eV_per_A": 0.027, "structure_from_learned_potential": {"cell_A": [[4.071, 0.0, 0.0], [0.0, 14.101, 0.0], [0.0, 0.0, 26.525]], "symbols": ["Sb", "Sb", "Sb", "Sb", "Sb", "Sb", "Sb", "Sb", "Al", "Al", "Al", "Al", "Al", "Al", "Al", "Al", "Al", "Al", "Al", "Al", "Al", "Al", "Al", "Al", "Al", "Al", "Al", "Al", "Al", "Al", "Al", "Al", "Al", "Al", "Al", "Al", "Al", "Al", "Al", "Al", "Al", "Al", "Al"], "positions_A": [[-0.003, 1.473, 17.715], [2.031, 2.841, 19.22], [2.038, 5.227, 17.588], [4.074, 6.136, 19.525], [-0.008, 8.604, 18.105], [2.025, 10.058, 19.516], [2.037, 12.118, 17.492], [4.074, 13.125, 19.391], [0.004, -0.03, 15.241], [0.002, 2.892, 15.24], [0.002, 5.626, 15.312], [0.002, 8.448, 15.321], [0.005, 11.287, 15.334], [2.037, 12.678, 13.94], [2.037, 1.417, 14.021], [2.036, 4.251, 13.942], [2.037, 7.064, 14.014], [2.038, 9.862, 14.04], [0.0, 11.281, 12.524], [0.0, 0.0, 12.524], [0.0, 2.82, 12.524], [0.0, 5.64, 12.524], [0.0, 8.461, 12.524], [2.035, 9.871, 11.141], [2.035, 12.691, 11.141], [2.035, 1.41, 11.141], [2.035, 4.23, 11.141], [2.035, 7.05, 11.141], [0.0, 8.461, 9.758], [0.0, 11.281, 9.758], [0.0, 0.0, 9.758], [0.0, 2.82, 9.758], [0.0, 5.64, 9.758], [2.035, 7.05, 8.288], [2.035, 9.871, 8.288], [2.035, 12.691, 8.288], [2.035, 1.41, 8.288], [2.035, 4.23, 8.288], [0.0, 5.64, 7.0], [0.0, 8.461, 7.0], [0.0, 11.281, 7.0], [0.0, 0.0, 7.0], [0.0, 2.82, 7.0]]}, "structure_after_dft": {"cell_A": [[4.071, 0.0, 0.0], [0.0, 14.101, 0.0], [0.0, 0.0, 26.525]], "symbols": ["Sb", "Sb", "Sb", "Sb", "Sb", "Sb", "Sb", "Sb", "Al", "Al", "Al", "Al", "Al", "Al", "Al", "Al", "Al", "Al", "Al", "Al", "Al", "Al", "Al", "Al", "Al", "Al", "Al", "Al", "Al", "Al", "Al", "Al", "Al", "Al", "Al", "Al", "Al", "Al", "Al", "Al", "Al", "Al", "Al"], "positions_A": [[-0.004, 1.512, 17.772], [2.031, 2.761, 19.342], [2.03, 5.155, 17.729], [4.065, 6.161, 19.565], [-0.011, 8.577, 18.09], [2.021, 9.962, 19.522], [2.035, 12.09, 17.581], [4.07, 13.171, 19.391], [-0.001, -0.016, 15.26], [-0.001, 2.867, 15.275], [-0.0, 5.623, 15.337], [0.001, 8.451, 15.321], [0.001, 11.292, 15.36], [2.035, 12.692, 13.944], [2.034, 1.414, 14.046], [2.035, 4.228, 13.958], [2.035, 7.06, 14.01], [2.036, 9.863, 14.03], [0.0, 11.281, 12.524], [0.0, 0.0, 12.524], [0.0, 2.82, 12.524], [0.0, 5.64, 12.524], [0.0, 8.461, 12.524], [2.035, 9.871, 11.114], [2.035, 12.691, 11.114], [2.035, 1.41, 11.114], [2.035, 4.23, 11.114], [2.035, 7.05, 11.114], [0.0, 8.461, 9.721], [0.0, 11.281, 9.721], [0.0, 0.0, 9.721], [0.0, 2.82, 9.721], [0.0, 5.64, 9.721], [2.035, 7.05, 8.271], [2.035, 9.871, 8.271], [2.035, 12.691, 8.271], [2.035, 1.41, 8.271], [2.035, 4.23, 8.271], [0.0, 5.64, 6.97], [0.0, 8.461, 6.97], [0.0, 11.281, 6.97], [0.0, 0.0, 6.97], [0.0, 2.82, 6.97]]}}], "notes_on_the_results": {"notes": ["in the second cell, the atoms of the sheet's lowest plane lie from 2.27 to 2.78 Å over the contact's top plane, and the barriers are means over places that differ by up to 0.17 eV", "some of the sheet's atoms lie about a bond's length from the contact's, so mixed states may lie in its gap"]}, "run_times": ["starting structure from the learned potential PET-MAD, 2 runs (38 to 43 atoms): 35 to 39 s each on 16 vCPUs (AMD EPYC).", "r²SCAN+rVV10 relaxation in our DFT code, 2 runs (38 to 43 atoms): 61 to 168 s each on 16 vCPUs (AMD EPYC, Intel Xeon).", "r²SCAN+rVV10 single point in our DFT code, 2 runs (38 to 43 atoms): 55 to 137 s each on 16 vCPUs (AMD EPYC, Intel Xeon).", "r²SCAN+rVV10 single points on the whole and its two parts in our DFT code, 2 runs (38 to 43 atoms): 58 to 61 s each on 16 vCPUs (AMD EPYC).", "single point in r²SCAN+rVV10, in our DFT code, 2 runs (30 to 35 atoms): 22 to 63 s each on 8 vCPUs (AMD EPYC, Intel Xeon)."]}